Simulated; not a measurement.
{"formula": "RbSrPSe4", "space_group": "P2_1/m", "property": "spin–orbit splittings at the band edges", "method": {"name": "r²SCAN with spin–orbit coupling", "program": "dft", "known_error": "In our tests on 11 semiconductors with no atom heavier than tellurium, r²SCAN's split-off energies were typically 5% under the measured ones (in Carrier and Wei, arXiv:cond-mat/0403409), while its gaps are usually too narrow, and its spin splittings have had only one test against measurement (Sakano et al., arXiv:1205.3005)."}, "notes": ["The bands, and so the gap, were made self-consistent with spin–orbit coupling, with no atom moved.", "The crystal has an inversion, which with time reversal keeps every level twofold, so no band's spins are split.", "Coordinates of k are in the reciprocal axes of the conventional cell.", "The remaining notes are on the crystal's structure and ground state.", "The gap in r²SCAN+rVV10 is typically 20 to 30% too narrow, by our tests."], "structure": {"cell": {"a": 6.864, "b": 7.012, "c": 9.261, "beta": 108.25}, "sites": [["Rb", "2e", 0.2167, 0.25, 0.4272], ["Sr", "2e", 0.2689, 0.25, 0.9528], ["P", "2e", 0.6949, 0.25, 0.8063], ["Se", "2e", 0.8705, 0.25, 0.0517], ["Se", "2e", 0.892, 0.25, 0.6598], ["Se", "4f", 0.4914, -0.0012, 0.7609]], "relaxed_in": "r²SCAN+rVV10", "starting_structure": "a calculated one from the Alexandria database"}, "values": {"r²SCAN_gap_without_the_coupling_eV": 1.94, "r²SCAN_gap_with_the_coupling_eV": 1.93, "valence_top_at": "zone-boundary point k = (0.5, 0, 0)", "conduction_bottom_at": "zone-boundary point k = (0.5, 0, 0)", "valence_spin_splitting_meV": 0, "valence_spin_splitting_coefficient_α_eV_Å": 0, "conduction_spin_splitting_meV": 0, "conduction_spin_splitting_coefficient_α_eV_Å": 0}, "ground_state": {"method": "r²SCAN+rVV10", "program": "dft", "energy_above_hull_meV_per_atom": 0, "magnetic_order": "none"}, "notes_on_the_results": {"notes": ["Without the coupling, neither edge is a threefold level that lies clear of the other bands, so no split-off energy is given."]}, "run_times": {"this_property": ["r²SCAN single point (14 atoms, 24 k-points): 16 s on 4 vCPUs (Intel Xeon).", "r²SCAN single point (14 atoms, 96 k-points): 6 s on 16 vCPUs (AMD EPYC).", "r²SCAN single point with band energies (14 atoms, 24 k-points, bands at 76 k-points): 8 s on 16 vCPUs (AMD EPYC).", "r²SCAN single point with band energies (14 atoms, 24 k-points, bands at 19 k-points): 26 s on 4 vCPUs (Intel Xeon).", "r²SCAN+SOC single point with band energies (14 atoms, 24 k-points, with a search for the band edges over many further k-points): 18 s on 16 vCPUs (Intel Xeon).", "Together these used 11 vCPU-minutes."]}}